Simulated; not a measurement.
{"formula": "Y5O4(SeO3)2Br3", "space_group": "C2/m", "property": "relaxed structure and formation energy", "method": {"name": "r²SCAN", "program": "dft", "known_error": "On oxides and halides in our tests, it missed measured formation enthalpies by 0.07 eV per atom and volumes by 1% on average. Its competing phases and elements may have used any of our builds. Put on one zero, their energies agreed within 0.13 meV per atom in nine of ten, but about one magnetic run in fifty ended in another state."}, "notes": ["A learned potential took the relaxation's first steps, and DFT finished it. No distortion of lower symmetry was looked for, except any that an order of spins or orbitals brings, so the crystal may be unstable against one.", "The hull is built from a list of measured and predicted phases of these elements, in the same method. Most of those were relaxed by a learned potential and then loosely by DFT, which in a few left the potential's cell as it was.", "In our tests the cohesive energies of 22 transition metals missed by 0.4 eV per atom on average, and a compound carries its elements' errors in proportion.", "A label such as Y1 counts that element's sites, in the structure's order.", "Our list of phases has no other structure of this formula, so none was compared.", "The gap in r²SCAN is typically 20 to 30% too narrow, by our tests."], "values": {"formation_energy_eV_per_atom": -2.746, "energy_above_hull_meV_per_atom": 0, "cohesive_energy_eV_per_atom": 5.65, "band_gap_eV": 4.13, "gap_is_direct": false, "least_direct_gap_eV": 4.15, "density_g_per_cm3": 4.96, "volume_Å3_per_atom": 16.77, "magnetic_order": "none", "dimensions_of_bonding": 3, "is_polar": false, "nearest_neighbours_Å": {"Se–O": 1.66, "Y–O": 2.19, "Y–Br": 2.99}, "neighbours": {"Y1": "8 O (4 at 2.31 and 4 at 2.47 Å) [YO₈ cube]", "Y2": "6 O (2 at 2.23, 2 at 2.27 and 2 at 2.61 Å) and 1 Br at 2.99 Å [2 more O at 3.20 Å]", "Y3": "5 O (1 at 2.19, 2 at 2.24 and 2 at 2.37 Å) and 3 Br (1 at 3.06 and 2 at 3.16 Å) [YO₅Br₃ square antiprism]", "Se": "3 O (1 at 1.66 and 2 at 1.75 Å) [SeO₃ trigonal pyramid]", "Br1": "2 Y at 3.06 Å (180° apart)", "Br2": "3 Y (1 at 2.99 and 2 at 3.16 Å)", "O1": "1 Se at 1.66 Å and 1 Y at 2.19 Å", "O2": "1 Se at 1.75 Å and 3 Y (1 at 2.37, 1 at 2.47 and 1 at 2.61 Å)", "O3": "4 Y at 2.23 to 2.31 Å"}, "shortest_distances_of_other_pairs_Å": {"Y–Y": 3.51}, "lowest_mixture_of_other_formulas": [{"formula": "Y3O2(SeO3)2Br", "space_group": "Pnma", "share_of_atoms": 0.7, "formation_energy_eV_per_atom": -2.537, "structure_is_by_analogy": true}, {"formula": "YOBr", "space_group": "P4/nmm", "share_of_atoms": 0.3, "formation_energy_eV_per_atom": -3.231, "structure_is_from": "the Materials Project"}], "energy_above_that_mixture_meV_per_atom": -1}, "structure": {"cell": {"a": 12.211, "b": 5.462, "c": 10.062, "beta": 88.6}, "sites": [["Y", "2a", 0, 0, 0], ["Y", "4i", 0.29, 0, 0.9009], ["Y", "4i", 0.3953, 0, 0.2268], ["Se", "4i", 0.0855, 0, 0.3052], ["Br", "2d", 0, 0.5, 0.5], ["Br", "4i", 0.1785, 0, 0.6401], ["O", "4i", 0.2181, 0, 0.2642], ["O", "8j", 0.0492, 0.2377, 0.1986], ["O", "8j", 0.1454, 0.253, 0.9426]], "relaxed_in": "r²SCAN", "before_relaxation": {"source": "a guess, made by putting other elements into another crystal's structure, and relaxing or resizing it with learned potentials", "space_group": "C2/m", "cell": {"a": 12.219, "b": 5.491, "c": 10.153, "beta": 90.22}, "sites": [["Y", "2a", 0, 0, 0], ["Y", "4i", 0.2864, 0, 0.9021], ["Y", "4i", 0.4013, 0, 0.2244], ["Se", "4i", 0.093, 0, 0.3042], ["Br", "2d", 0, 0.5, 0.5], ["Br", "4i", 0.172, 0, 0.6458], ["O", "4i", 0.2246, 0, 0.2624], ["O", "8j", 0.0537, 0.2369, 0.1988], ["O", "8j", 0.1438, 0.2534, 0.9436]]}}, "notes_on_the_results": {"notes": ["Through its 8 O, Y1 shares edges with 10 Y and 2 Se. Through its 1 Br and 6 O, Y2 shares edges with 9 Y, and corners with 2 Se. Through its 3 Br and 5 O, Y3 shares edges with 6 Y, and corners with 3 Y and 3 Se. Through its 3 O, Se shares an edge with 1 Y, and corners with 5 Y.", "The formation energy is relative to hcp Y (ferromagnetic in r²SCAN, unlike the real metal; the moments lower that metal by about 40 meV per Y atom), trigonal Se, solid Br₂ and O₂ molecules.", "The relaxed crystal is itself among the listed phases, one built by analogy with a form of Tb₅Se₂Cl₃O₁₀.", "No moments survive from a start with parallel spins.", "The band gap is indirect, from the zone-boundary point k = (0.5, 0.5, 0.5) to a point near k = (0.11, 0.52, −0.47). At their nearest, the two edges' k-points lie 0.20 Å⁻¹ apart. The least direct gap lies at the zone-boundary point k = (0.5, 0.5, 0.5). Here k is in the reciprocal axes of the conventional cell."]}, "run_times": {"relaxation_and_ground_state": ["The learned potential PET-MAD, first guess at the structure, which DFT may not use (20 atoms): 11 s on 4 vCPUs (AMD EPYC).", "r²SCAN single point (20 atoms, 30 k-points, spin-polarised): 14 s on 4 vCPUs (AMD EPYC).", "r²SCAN single point (20 atoms, 108 k-points): 5 s on 16 vCPUs (AMD EPYC).", "r²SCAN relaxation (20 atoms, 30 k-points, 6 steps): 10 s on 16 vCPUs (AMD EPYC).", "r²SCAN single point with band energies, 2 runs (20 atoms, 30 k-points): 8 s (bands at 63 k-points) and 9 s (bands at 48 k-points) on 16 vCPUs (AMD EPYC).", "r²SCAN single point with band energies (20 atoms, 30 k-points, bands at 15 k-points): 23 s on 4 vCPUs (Intel Xeon).", "Together these used 12 vCPU-minutes."]}}